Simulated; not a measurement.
{"series": "Splitting the dimer of MCl3, in the gas", "what_changes": "the central atom, M", "about": "These values are gathered from the members' own records, and the series may have further members that aren't given here. A pair of members is compared in the methods that have both. The methods disagree on it if two put it in opposite orders, each by more than any stated margin, and it's otherwise too close to tell if one is within that margin. Signs are counted likewise. A percentage is null where the mean size is within the margin. Agreement between methods doesn't show that they're right.", "quantities": [{"quantity": "the reaction's enthalpy at 298 K, in kJ/mol", "methods_and_checks": ["Single points, in Gaussian bases, on PBE0-D3(BJ) structures, with shared vibrational and spin–orbit terms. CCSD(T) is in a triple-zeta basis, with MP2's correction to quadruple zeta. A member may never have been made. The check that follows covers only the members that are marked as within it. On 20 measured enthalpies of splitting dimers (halides of Li, Na, K, Al, Ga, In, Sn and Fe, and Al2Me6), ωB97M-V is off by a mean of 5 kJ/mol (3.1%), and passes the marks that were set beforehand."], "members": [{"member": "ScCl3", "note": "The dimer is bridged by 2 Cl.", "ωB97M-V": 196.9, "PBE0-D3(BJ)": 197.0, "r²SCAN-D4": 195.7, "ωB97M(2)": 207.8, "CCSD(T)": 214.5}, {"member": "YCl3", "note": "The dimer is bridged by 2 Cl.", "ωB97M-V": 209.4, "PBE0-D3(BJ)": 206.7, "r²SCAN-D4": 207.3, "ωB97M(2)": 215.5, "CCSD(T)": 218.6}, {"member": "LaCl3", "note": "The dimer is bridged by 2 Cl.", "ωB97M-V": 194.9, "PBE0-D3(BJ)": 189.4, "r²SCAN-D4": 184.0, "ωB97M(2)": 202.9, "CCSD(T)": 205.8}, {"member": "LuCl3", "note": "The dimer is bridged by 2 Cl.", "ωB97M-V": 219.5, "PBE0-D3(BJ)": 217.5, "r²SCAN-D4": 224.3, "ωB97M(2)": 228.8, "CCSD(T)": 226.8}, {"member": "FeCl3", "note": "It's within the check. The dimer is bridged by 2 Cl. In ωB97M-V, [FeCl3]2 is a mixture of spins (⟨S²⟩ is 5.00, against 0.00 for a pure singlet), and its energy isn't corrected for that. In ωB97M-V the undecet of [FeCl3]2 is only 5 kJ/mol higher, which is too little to be sure of its spin.", "ωB97M-V": 152.0, "PBE0-D3(BJ)": 148.9, "r²SCAN-D4": 153.8, "ωB97M(2)": 160.5}, {"member": "BCl3", "note": "The lowest dimer found is a loose pair, with no bonded bridge.", "ωB97M-V": 8.8, "PBE0-D3(BJ)": 8.1, "r²SCAN-D4": 7.3, "ωB97M(2)": 7.3, "CCSD(T)": 7.2}, {"member": "AlCl3", "note": "It's within the check. The dimer is bridged by 2 Cl.", "ωB97M-V": 129.2, "PBE0-D3(BJ)": 134.5, "r²SCAN-D4": 129.8, "ωB97M(2)": 127.1, "CCSD(T)": 126.2}, {"member": "InCl3", "note": "It's within the check. The dimer is bridged by 2 Cl.", "ωB97M-V": 124.3, "PBE0-D3(BJ)": 121.0, "r²SCAN-D4": 126.0, "ωB97M(2)": 127.3, "CCSD(T)": 124.8}, {"member": "BiCl3", "note": "The dimer is bridged by 1 Cl.", "ωB97M-V": 48.5, "PBE0-D3(BJ)": 47.9, "r²SCAN-D4": 44.3, "ωB97M(2)": 47.2, "CCSD(T)": 47.1}], "agreement": {"margin": 4.0, "all methods": {"on_each_member's_sign": {"agree": 9, "disagree": 0}, "on_each_pair's_order": {"agree": 34, "disagree": 0, "too_close_to_tell": 2}}, "PBE0-D3(BJ) against ωB97M-V": {"on_each_member's_sign": {"agree": 9, "disagree": 0}, "on_each_pair's_order": {"agree": 35, "disagree": 0, "too_close_to_tell": 1}, "mean_difference": -1.39, "mean_absolute_difference_as_percent_of_the_mean_size": 1.8, "mean_absolute_difference_in_changes_between_members_as_percent_of_their_mean_size": 3.9}, "r²SCAN-D4 against ωB97M-V": {"on_each_member's_sign": {"agree": 9, "disagree": 0}, "on_each_pair's_order": {"agree": 34, "disagree": 0, "too_close_to_tell": 2}, "mean_difference": -1.22, "mean_absolute_difference_as_percent_of_the_mean_size": 2.2, "mean_absolute_difference_in_changes_between_members_as_percent_of_their_mean_size": 5.9}, "ωB97M(2) against ωB97M-V": {"on_each_member's_sign": {"agree": 9, "disagree": 0}, "on_each_pair's_order": {"agree": 34, "disagree": 0, "too_close_to_tell": 2}, "mean_difference": 4.54, "mean_absolute_difference_as_percent_of_the_mean_size": 4.0, "mean_absolute_difference_in_changes_between_members_as_percent_of_their_mean_size": 7.1}, "CCSD(T) against ωB97M-V": {"on_each_member's_sign": {"agree": 8, "disagree": 0}, "on_each_pair's_order": {"agree": 26, "disagree": 0, "too_close_to_tell": 2}, "mean_difference": 4.94, "mean_absolute_difference_as_percent_of_the_mean_size": 4.6, "mean_absolute_difference_in_changes_between_members_as_percent_of_their_mean_size": 9.6}}}]}